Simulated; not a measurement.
{"formula": "Nb2PtSe2S4", "space_group": "C2/m", "property": "optical response and colour of a metal", "method": {"name": "r²SCAN+rVV10", "program": "dft", "known_error": "In our tests on 21 metals, its reflectance near 633 nm missed the measured one by 4 percentage points in the median, but by 19 to 28 in copper, TiN and AuAl₂, and in an earlier test by 38 in VN."}, "notes": ["The spectrum is that of independent particles, without local fields or spin–orbit coupling. The free electrons' damping isn't calculated, but taken as 0.1 eV. The transitions between bands are smeared by 0.1 eV, and their lifetimes, which would smooth peaks and dips, are left out.", "A reflectance is a flat surface's at normal incidence, and the colour is that of its mirror reflection in daylight. They and ε are means over polarisations. The film is free-standing and has that mean ε, and the sunlight is AM1.5G. The sphere is far smaller than the wavelength, and a value for a range is a mean over photon energy.", "The lowest plasmon is taken as the first energy at which ε₁ rises through zero with an ε₂ under 2, or under 5 if that zero is sharp. The strongest peak of energy loss can lie far higher. Over 8 eV ε₁ often grazes zero, so the plasmon can be many eV wide, and another zero could have counted. Its energy hasn't been tested against measurement."], "caution": "Some of these results are doubtful; see the notes after them.", "values": {"unscreened_plasma_energy_of_free_electrons_eV": 2.38, "least_unscreened_plasma_energy_over_polarisations_eV": 0.35, "polarisation_of_plasmon_and_onset": "in the direction in which the crystal conducts best", "lowest_plasmon_eV": 21.57, "interband_onset_eV": null, "reflectance_percent": {"450 nm": 34, "550 nm": 33, "633 nm": 33, "650 nm": 33}, "permittivity_at_633_nm": {"ε1": 10, "ε2": 7.1}, "interband_ε2": {"0.5 eV": 8.2, "0.75 eV": 6.2, "1 eV": 3.8, "1.25 eV": 3.2, "1.5 eV": 4.8, "2 eV": 7.0, "3 eV": 9.8, "5 eV": 11}, "colour_CIELAB": {"L*": 64, "a*": 1, "b*": -1, "C*": 2}, "sunlight_absorbed_by_an_opaque_piece_percent": 64, "daylight_through_a_10_nm_film_percent": 45, "width_of_hyperbolic_range_eV": 0.73, "absorption_of_a_small_sphere_in_water_um2_per_um3": {"400 to 700 nm": 7.7, "700 to 1350 nm": 5.4}, "mean_interband_ε2_from_800_to_2500_nm": 4.9}, "structure": {"cell": {"a": 12.131, "b": 3.303, "c": 10.101, "beta": 115.55}, "sites": [["Pt", "2a", 0, 0, 0], ["Nb", "4i", 0.3243, 0, 0.7177], ["Se", "4i", 0.3447, 0, 0.4578], ["S", "4i", 0.0089, 0, 0.236], ["S", "4i", 0.2127, 0, 0.1229]], "relaxed_in": "r²SCAN+rVV10", "starting_structure": "a calculated one from the Open Quantum Materials Database"}, "ground_state": {"method": "r²SCAN+rVV10", "program": "dft", "energy_above_hull_meV_per_atom": 38, "magnetic_order": "none"}, "notes_on_the_results": {"notes": ["The free electrons' plasma energy is 2.38 eV (4.0 along b, 1.0 nearly perpendicular to the ab plane and 0.3 at 4° from a). The plasmon is given for light polarised in the direction in which the crystal conducts best. That polarisation's ε₁ first rises through zero at 1.24 eV, but with an ε₂ of 4.5 that is too damped to count as a plasmon. With such a loss a zero counts only if its width is under a fifth of its energy, and this one's width is 0.35 eV. The lowest zero that is sharp, or has little loss, is the plasmon at 21.57 eV.", "Up to 8 eV, the mean ε₂ of the transitions between bands has local peaks of 8.3 at 0.5 eV and 13 at 4.4 eV. For light polarised in the direction in which the crystal conducts best, the ε₂ of the transitions between bands is already over 1 at 0.3 eV, the lowest energy that is looked at, so no onset is given. A clear window, in which it stays under 1 just above the plasmon, is looked for only where the plasmon lies under 5 eV.", "At 633 nm, by axis, ε is 6.6 + 6.8i along b, 10 + 4.1i along a and 14 + 10i perpendicular to the ab plane. Depending on the polarisation, the reflectance runs from 30 to 40%, a contrast of 10 points.", "Between 0.5 and 5 eV, a small sphere of it in water absorbs with its most prominent peak at 1.14 eV, where its cross-section for each volume is 8.7 μm² per μm³ and ε is −2.6 + 5.0i for the polarisation that absorbs most. By 5 eV that cross-section has risen further, to 39. The sphere's plasmon needs ε₁ near −3.5 and a small ε₂.", "From 0.3 eV, the lowest energy that is looked at, to 1.03 eV the crystal is hyperbolic: ε₁ is negative for one polarisation and positive for another, and in both larger in size than ε₂. The loss matters least at 0.30 eV, where ε is −129 + 67i along b and 9.5 + 1.4i at 29° from a. Its upper end is set by the negative ε₁, and just beyond it ε is −5.8 + 5.9i along b.", "Local fields would change ε most for light polarised perpendicular to its layers. Its free electrons move almost only along one direction. Such a metal often opens a gap by a Peierls distortion, which needs a larger cell or less symmetry than the relaxation allows."]}, "run_times": {"this_property": ["r²SCAN+rVV10 single point with independent-particle optics (9 atoms, 400 k-points, 119 bands, k·p interpolation between the k-points): 27 s on 16 vCPUs (AMD EPYC)."]}}